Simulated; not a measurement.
{"formula": "Ni2HfSn", "space_group": "Fm-3m", "property": "sound speeds, the Debye temperature, and rough estimates of the thermal conductivity", "method": {"name": "Christoffel's equation for sound, starting from the crystal as relaxed in rVV10", "program": "VASP 6.6.1", "run_in": "rVV10", "by_quantity": ["Debye temperature, longitudinal speed of sound, transverse speed of sound: rVV10, from the elastic constants"], "in_general": "The elastic constants, from strained cells in the ground state's own method, give the speeds and the Debye temperature. Cahill's model gives the conductivity of a glass, and Slack's formula a rough one for the crystal, with no scattering calculated and the anharmonicity guessed from Poisson's ratio. In our test on 51 measured crystals, with r²SCAN's elastic constants, Slack's was typically off by a factor of 2.6, either way. The ground state's own program gives the stresses. Our own scripts fit the elastic constants to them, and apply the published formulas."}, "structure": {"cell": {"a": 6.315}, "sites": [["Ni", "8c", 0.25, 0.25, 0.25], ["Hf", "4a", 0, 0, 0], ["Sn", "4b", 0.5, 0.5, 0.5]], "relaxed_in": "rVV10", "starting_structure": "a measured one from the Crystallography Open Database"}, "values": {"longitudinal_sound_speed_of_a_polycrystal_in_km/s": 4.44, "shear_sound_speed_of_a_polycrystal_in_km/s": 2.09, "Debye_mean_of_the_sound_speeds_in_km/s": 2.31, "highest_sound_speed_in_any_direction_in_km/s": 4.79, "lowest_sound_speed_in_any_direction_in_km/s": 1.49, "acoustic_impedance_of_a_polycrystal_in_MRayl": 48.6, "Debye_temperature_from_the_elastic_constants_in_K": 274, "least_lattice_thermal_conductivity_at_300_K_by_Cahill's_model_in_W/(m_K)": 0.71, "lattice_thermal_conductivity_at_300_K_by_Slack's_formula_in_W/(m_K)": null}, "notes_on_the_results": {"notes": ["Sound, from the elastic constants by VASP's rVV10: in a polycrystal 4.44 km/s lengthwise and 2.09 in shear, from a bulk modulus of 152 GPa, a shear modulus of 47.5 GPa and a density of 10.93 g/cm³. Its acoustic impedance is 48.6 MRayl.", "The three waves' speeds in km/s are 4.11, 2.61 and 2.61 along a. Over all directions they range from 1.49 to 4.79.", "Debye temperature: 274 K, from a mean speed of 2.31 km/s, which is over the single crystal's directions and weights the slowest waves most.", "Cahill's model gives 0.71 W/(m K) at 300 K for the conductivity that its lattice would have as a glass, which is roughly the least that it could have.", "In rVV10 it is a metal, whose electrons carry and scatter heat, so Slack's estimate is left out."]}, "run_times": {"this_calculation": ["The learned potential PET-OMat, finite-difference Hessian to precondition DFT's relaxation, 2 runs (4 atoms): 8 to 9 s each on 4 vCPUs (AMD EPYC).", "VASP, rVV10 relaxation in a fixed cell for the elastic constants, 2 runs (4 atoms, 17×17×17 k-mesh, 3 steps): 12 to 14 min each on 16 vCPUs.", "Together these used 7.0 vCPU-hours."]}}